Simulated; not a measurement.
{"formula": "Zn2Cr5(PO4)6", "space_group": "P-1", "property": "Bader charges", "method": {"name": "r²SCAN+U (U = 1 eV on Cr), with Bader's analysis of the density", "program": "our DFT code", "known_error": "In our tests on over 100 crystals, our DFT code's and VASP's mean charges of an element differed by 0.01 e in the median, and by about 0.3 e at most, in perchlorates, where our DFT code's match a calculation with all the electrons."}, "notes": ["Sites are numbered by element in the order of the structure's list, and are given only where an element's atoms differ by 0.05 e or more.", "A Bader charge is not an oxidation state: in a salt it's usually smaller, and in an alloy it also counts how the atoms share the space.", "Our own script averages the atoms' charges, and gives any maximum of the density on a bond between two like atoms of a non-metal or metalloid to those atoms.", "The remaining notes are on the crystal's structure and ground state.", "In our tests on oxides, the gap in r²SCAN with a U missed measured ones by 0.5 eV on average, and was about as often too wide as too narrow.", "r²SCAN+U can choose the wrong magnetic order, or give one to a crystal that really has none."], "values": {"mean_charges_e": {"Zn": 1.43, "Cr": 1.91, "P": 3.89, "O": -1.49}, "charges_of_unlike_sites_e": {"Cr1": 1.6, "Cr2": 2.0, "Cr3": 1.98, "O1": -1.49, "O2": -1.47, "O3": -1.54, "O4": -1.48, "O5": -1.49, "O6": -1.49, "O7": -1.49, "O8": -1.52, "O9": -1.47, "O10": -1.48, "O11": -1.49, "O12": -1.47}, "mean_basin_volumes_Å3": {"Zn": 10.1, "Cr": 8.3, "P": 2.7, "O": 13.4}}, "structure": {"cell": {"a": 6.3, "b": 7.856, "c": 9.326, "alpha": 105.62, "beta": 107.24, "gamma": 101.9}, "sites": [["Zn", "2i", 0.2944, 0.8082, 0.3012], ["Cr", "1a", 0, 0, 0], ["Cr", "2i", 0.0433, 0.7119, 0.522], ["Cr", "2i", 0.3793, 0.4555, 0.1066], ["P", "2i", 0.0986, 0.5993, 0.8348], ["P", "2i", 0.2216, 0.1486, 0.762], ["P", "2i", 0.4007, 0.2356, 0.3702], ["O", "2i", 0.0157, 0.1926, 0.6552], ["O", "2i", 0.0769, 0.5513, 0.6568], ["O", "2i", 0.1273, 0.7977, 0.9172], ["O", "2i", 0.1184, 0.5294, 0.1579], ["O", "2i", 0.2029, 0.9473, 0.6959], ["O", "2i", 0.2161, 0.1987, 0.9346], ["O", "2i", 0.2542, 0.2946, 0.4655], ["O", "2i", 0.2889, 0.0319, 0.2554], ["O", "2i", 0.316, 0.5453, 0.92], ["O", "2i", 0.3581, 0.7419, 0.502], ["O", "2i", 0.4424, 0.3567, 0.2729], ["O", "2i", 0.4547, 0.2711, 0.7684]], "relaxed_in": "r²SCAN+U (U = 1 eV on Cr)", "starting_structure": "a calculated one from the Materials Project"}, "ground_state": {"method": "r²SCAN+U", "program": "our DFT code", "energy_above_hull_meV_per_atom": 0, "magnetic_order": "antiferromagnetic"}, "run_times": {"this_property": ["Our DFT code, r²SCAN+U single point with Bader charges (74 atoms, 48 k-points, spin-polarised): 4.2 min on 16 vCPUs (AMD EPYC)."]}}